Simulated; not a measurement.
{"material": "amorphous AlN", "defect": "interstitial Co", "method": "These results are calculated by density functional theory, in the hybrid HSE06 unless a key names another functional. The film is modelled by 6 periodic cells, with no surface, which were chosen from 12 for a low energy and a wide gap. First the learned potential PET-MAD-S 1.6 quenched them from the melt at about 100 K/ps, with springs to keep hot anions from pairing. r²SCAN then aged each by keeping whichever of over 100 local disturbances lowered it, and r²SCAN+rVV10 relaxed it to zero stress. Plain r²SCAN then relaxed its atoms once more. Each site is a random hollow of a cell. The film only relaxes about the defect, and isn't melted or annealed with it, so an impurity that was there during growth may be bonded otherwise. The search can move the defect by a bond or more, and to another place at each charge. Our plane-wave PAW DFT code relaxed each charge at fixed volume and spin, first in r²SCAN (500 eV) from distorted starts and from the neighbouring charges' structures, and then in HSE06 (450 eV) from the best of those, at the k-point (¼, ¼, ¼), with Γ too for the band edges. Spin–orbit coupling and zero-point motion are left out. Charged cells have Kumagai and Oba's correction, and vertical levels that of Gake et al., both in our own code, with the film's dielectric constants from perturbation theory in r²SCAN, at Γ in one to three of its cells.", "known_error": "In our tests, mostly on vacancies, H and main-group guests in oxides and nitrides, a site's thermodynamic level in HSE06 moved by 0.05 eV in VASP at the same structures (root mean square), by 0.2 in a cell four times as large, and by 0.2 with 60% more starts, which moved a mean of six sites by 0.1. Most hardly moved, and a few by 1 eV or more. Those starts moved HSE06's vertical levels by 0.4 eV, and formation energies in both HSE06 and r²SCAN by 0.2, apart from two sites in Si₃N₄. Where we compared them, HSE06's gaps of such cells lay from about 1.5 eV under measured ones (SiO₂ and AlN) to about 1 over (Nb₂O₅), so whether a level near an edge is in a real film's gap isn't settled.", "check_against_measurements": "We found no measured level of an identified defect in an amorphous nitride. In HSE06, eleven vertical levels in amorphous oxides were 0.9 eV from measured absorption, photoemission and detrapping energies (root mean square), which misses our bar of 0.6, though an absorption also has the attraction that these leave out. The error in a change was 1.2 eV, against 2.1 for predicting none. HSE06's thermodynamic levels in two silicate glasses failed against redox potentials in melts: under 80% of pairs were in order, and changes were worse than predicting none. A melt compensates each charge and these cells don't, and the errors follow the defect's charge, by about 1 eV for each unit.", "definitions": "A level is the Fermi level at which two relaxed charges are equal in energy, whatever barrier lies between them. A vertical level keeps the atoms of its first charge, and has no attraction between electron and hole. Each method's edges are its own highest filled and lowest empty levels of the same cell with nothing added. They can be tail states, and they and the film's own traps can lie on the miscoordinated atoms that a fast quench leaves. U is the level at which a charge gains an electron less that at which it loses one. It is given only at sites where every carrier is on or beside the defect, and the spin on the Co changes in both steps with no bond between anions made or broken, so its mean needn't be the difference of the mean levels. A carrier counts as spread if under about half of it lies in a sphere of 15 atoms' volume. So small a cell can't hold a shallow, hydrogen-like state. A state with no unpaired electron is spin-restricted. Each method has its own state of each charge, which is the lowest that it found, except that one with a spread carrier has to be 0.7 eV lower to count, and one with a carrier trapped elsewhere 0.5 eV. Charges that weren't tried can be lower, as the film itself can trap further carriers. A bond is any contact within 0.45 Å of the covalent radii's sum that no third atom bridges at over 80°. Formation energies have the Fermi level at the method's own valence edge, and exchange atoms with fcc Co. They leave out what the glass itself gained, where undoing the defect shows a gain. If the Co held all the change, its formal valence would be the charge. An atom's spin or share is that in its Voronoi cell.", "charges_tried": ["+3", "+2", "+1", "0"], "charges_left_out_as_too_large_for_the_cell": ["+4"], "site": "4 of 6", "place_angstrom": [4.64, 4.76, 10.56], "the_host_cells_atoms_by_number_of_bonds_in_r2scan": {"Al": {"3": 1, "4": 46, "5": 7}, "N": {"3": 2, "4": 48, "5": 4}}, "structure_before_relaxing_made_from_the_r2scan_host": {"lattice_angstrom": [[10.64, 0.032, 0.076], [0.032, 10.43, -0.013], [0.077, -0.012, 10.576]], "positions_angstrom": {"Al1": [0.08, 3.07, 1.51], "Al2": [3.07, 3.38, 2.06], "Al3": [7.61, 7.32, 9.14], "Al4": [1.9, 0.42, 2.37], "Al5": [6.91, 9.7, 7.5], "Al6": [1.07, 4.01, 9.24], "Al7": [3.05, 5.89, 10.3], "Al8": [10.5, 1.34, 9.67], "Al9": [6.31, 9.8, 10.33], "Al10": [8.02, 2.43, 0.24], "Al11": [1.27, 5.25, 1.97], "Al12": [1.9, 6.52, 4.48], "Al13": [4.07, 3.33, 9.37], "Al14": [9.0, 4.56, 8.73], "Al15": [5.57, 10.04, 2.49], "Al16": [0.2, 6.33, 6.88], "Al17": [3.34, 9.03, 0.44], "Al18": [6.84, 1.03, 5.59], "Al19": [6.19, 1.98, 8.67], "Al20": [9.83, 1.32, 5.18], "Al21": [0.32, 9.42, 4.92], "Al22": [7.14, 7.57, 1.67], "Al23": [8.48, 9.58, 3.5], "Al24": [8.55, 4.41, 5.58], "Al25": [6.03, 8.56, 4.52], "Al26": [3.07, 5.5, 7.19], "Al27": [9.64, 6.77, 3.81], "Al28": [3.93, 2.73, 6.53], "Al29": [3.9, 0.07, 8.43], "Al30": [5.58, 2.26, 0.91], "Al31": [10.1, 0.77, 2.19], "Al32": [7.27, 4.97, 2.44], "Al33": [9.98, 9.31, 7.76], "Al34": [0.58, 8.18, 1.86], "Al35": [7.62, 2.28, 3.06], "Al36": [5.61, 3.94, 4.78], "Al37": [4.65, 7.67, 8.6], "Al38": [6.13, 4.9, 7.8], "Al39": [1.31, 8.48, 9.44], "Al40": [6.55, 5.11, 10.47], "Al41": [1.56, 1.09, 7.09], "Al42": [4.76, 6.52, 5.56], "Al43": [9.36, 9.02, 0.22], "Al44": [3.12, 8.49, 3.56], "Al45": [0.72, 3.85, 6.39], "Al46": [4.42, 5.67, 2.53], "Al47": [8.21, 7.48, 5.93], "Al48": [4.45, 10.44, 5.56], "Al49": [2.36, 1.4, 10.29], "Al50": [4.65, 2.03, 3.53], "Al51": [9.65, 6.08, 0.57], "Al52": [1.67, 2.32, 4.13], "Al53": [2.36, 8.47, 6.65], "Al54": [8.63, 2.49, 7.47], "N55": [3.01, 5.25, 1.38], "N56": [9.71, 9.47, 2.03], "N57": [10.6, 0.18, 6.51], "N58": [4.95, 9.48, 0.95], "N59": [7.79, 4.22, 7.28], "N60": [4.72, 4.62, 6.38], "N61": [1.64, 5.47, 5.97], "N62": [10.68, 4.83, 8.02], "N63": [0.83, 1.36, 0.94], "N64": [3.75, 7.24, 6.98], "N65": [3.74, 6.7, 3.94], "N66": [1.8, 8.37, 4.89], "N67": [5.96, 6.11, 1.59], "N68": [8.29, 8.37, 7.62], "N69": [3.0, 1.65, 3.05], "N70": [4.53, 3.91, 3.27], "N71": [0.29, 4.58, 0.42], "N72": [9.78, 2.97, 5.95], "N73": [6.18, 9.81, 5.86], "N74": [5.14, 1.95, 5.31], "N75": [9.07, 2.22, 1.83], "N76": [2.22, 9.07, 2.0], "N77": [7.67, 8.48, 10.61], "N78": [9.43, 6.05, 5.59], "N79": [1.22, 3.64, 2.88], "N80": [6.49, 6.97, 5.33], "N81": [6.93, 3.66, 1.12], "N82": [2.08, 2.57, 5.98], "N83": [2.85, 4.7, 8.9], "N84": [5.98, 6.44, 8.87], "N85": [4.34, 1.9, 8.16], "N86": [7.38, 3.95, 4.11], "N87": [0.79, 7.99, 7.64], "N88": [1.35, 2.11, 8.81], "N89": [9.18, 2.68, 9.31], "N90": [6.01, 1.41, 2.54], "N91": [8.37, 5.76, 9.91], "N92": [7.35, 1.2, 7.38], "N93": [10.2, 10.01, 9.45], "N94": [0.72, 6.65, 3.0], "N95": [8.64, 6.3, 2.25], "N96": [5.84, 3.79, 9.25], "N97": [2.64, 10.11, 9.72], "N98": [5.47, 9.42, 8.65], "N99": [0.48, 0.73, 3.77], "N100": [3.13, 7.59, 9.82], "N101": [10.71, 7.64, 0.24], "N102": [6.7, 1.21, 10.29], "N103": [3.04, 10.24, 6.79], "N104": [3.68, 2.52, 0.43], "N105": [9.35, 8.5, 4.69], "N106": [8.22, 0.94, 4.32], "N107": [6.93, 8.87, 2.96], "N108": [4.47, 9.58, 3.95], "Co109": [4.64, 4.76, 10.56]}}, "gap_in_hse06_ev": 3.6, "gap_in_r2scan_ev": 2.86, "levels": [{"charges": "+3/+2", "above_valence_edge_in_hse06_ev": -0.53, "below_conduction_edge_in_hse06_ev": 4.13, "above_valence_edge_in_r2scan_ev": -0.68, "notes_on_hse06": ["Here it lies below the valence edge, so charge +3 is at best metastable."]}, {"charges": "+2/+1", "above_valence_edge_in_hse06_ev": 1.59, "below_conduction_edge_in_hse06_ev": 2.02, "above_valence_edge_in_r2scan_ev": 0.81}, {"charges": "+1/0", "above_valence_edge_in_hse06_ev": 2.81, "below_conduction_edge_in_hse06_ev": 0.79, "above_valence_edge_in_r2scan_ev": 1.97}], "vertical_levels": [{"from_charge": "+3", "to_charge": "+2", "above_valence_edge_in_hse06_ev": 0.36, "below_conduction_edge_in_hse06_ev": 3.25}, {"from_charge": "+2", "to_charge": "+3", "above_valence_edge_in_hse06_ev": -1.23, "below_conduction_edge_in_hse06_ev": 4.84, "notes_on_hse06": ["Here it lies within the valence band."]}, {"from_charge": "+2", "to_charge": "+1", "above_valence_edge_in_hse06_ev": 2.55, "below_conduction_edge_in_hse06_ev": 1.05}, {"from_charge": "+1", "to_charge": "+2", "above_valence_edge_in_hse06_ev": 0.58, "below_conduction_edge_in_hse06_ev": 3.02}, {"from_charge": "0", "to_charge": "+1", "above_valence_edge_in_hse06_ev": 1.67, "below_conduction_edge_in_hse06_ev": 1.93}], "u_by_charge_in_hse06_ev": {"+2": 2.11, "+1": 1.23}, "states_in_hse06": [{"charge": "+3", "unpaired_electrons": 2, "carriers": "on or beside the defect", "formation_energy_in_r2scan_ev": 0.35, "correction_included_in_hse06_ev": 2.33, "bonds_of_the_added_Co": "N at 1.91, N at 1.94, N at 2.00, N at 2.14, N at 2.33 Å", "atoms_with_most_spin": [{"atom": "Co109", "spin": 2.0}, {"atom": "N100", "spin": -0.1, "from_the_added_atom_angstrom": 1.9, "bonds": "Al at 1.79, Al at 1.86, Co at 1.91, Al at 1.94 Å"}], "other_minima": [{"uncorrected_energy_over_this_in_hse06_ev": 0.1, "unpaired_electrons": 4}, {"uncorrected_energy_over_this_in_hse06_ev": 0.6, "unpaired_electrons": 0}], "unpaired_electrons_tried_in_either_method": [0, 2, 4], "starts": {"HSE06": 3, "r²SCAN": 24}, "largest_force_ev_per_angstrom": 0.014, "relaxed_positions_of_atoms_that_moved_over_0.15_angstrom": {"Al22": [7.38, 7.52, 1.82], "Al37": [4.73, 7.73, 8.41], "Al39": [1.01, 8.76, 9.4], "Al40": [6.67, 5.02, 10.48], "N58": [5.02, 9.26, 0.9], "N100": [3.72, 7.48, 10.05], "Co109": [5.48, 7.48, 10.78]}}, {"charge": "+2", "unpaired_electrons": 3, "carriers": "on or beside the defect", "lowest_of_the_charges_tried_at_fermi_levels": "below 1.59 eV", "formation_energy_in_r2scan_ev": -0.33, "correction_included_in_hse06_ev": 1.17, "bonds_of_the_added_Co": "N at 1.96, N at 2.04, N at 2.05, N at 2.33 Å", "atoms_with_most_spin": [{"atom": "Co109", "spin": 2.58}], "other_minima": [{"uncorrected_energy_over_this_in_hse06_ev": 0.69, "unpaired_electrons": 1}], "unpaired_electrons_tried_in_either_method": [1, 3], "starts": {"HSE06": 2, "r²SCAN": 21}, "largest_force_ev_per_angstrom": 0.043, "relaxed_positions_of_atoms_that_moved_over_0.15_angstrom": {"Al22": [7.37, 7.54, 1.79], "Al39": [1.09, 8.71, 9.41], "N100": [3.49, 7.51, 9.97], "Co109": [5.3, 7.39, 10.93]}}, {"charge": "+1", "unpaired_electrons": 2, "carriers": "on or beside the defect", "lowest_of_the_charges_tried_at_fermi_levels": "above 1.59 eV and below 2.81 eV", "formation_energy_in_r2scan_ev": 0.48, "correction_included_in_hse06_ev": 0.4, "bonds_of_the_added_Co": "N at 1.95, N at 2.11, N at 2.26, N at 2.39, Al at 2.55 Å", "atoms_with_most_spin": [{"atom": "Co109", "spin": 1.9}], "unpaired_electrons_tried_in_either_method": [0, 2, 4], "starts": {"HSE06": 1, "r²SCAN": 16}, "largest_force_ev_per_angstrom": 0.013, "relaxed_positions_of_atoms_that_moved_over_0.15_angstrom": {"Al22": [7.31, 7.56, 1.72], "N58": [4.97, 9.31, 0.93], "Co109": [5.11, 7.26, 10.97]}}, {"charge": "0", "unpaired_electrons": 1, "carriers": "on or beside the defect", "lowest_of_the_charges_tried_at_fermi_levels": "above 2.81 eV", "formation_energy_in_r2scan_ev": 2.45, "bonds_of_the_added_Co": "N at 1.95, N at 2.23, Al at 2.30, Al at 2.33, N at 2.40 Å", "atoms_with_most_spin": [{"atom": "Co109", "spin": 1.45}, {"atom": "Al7", "spin": -0.17, "from_the_added_atom_angstrom": 2.3, "bonds": "N at 1.81, N at 1.83, N at 1.89, Co at 2.30 Å"}, {"atom": "Al40", "spin": -0.11, "from_the_added_atom_angstrom": 2.3, "bonds": "N at 1.89, N at 1.90, N at 2.02, Co at 2.33, N at 2.33 Å"}], "other_minima": [{"uncorrected_energy_over_this_in_hse06_ev": 0.31, "unpaired_electrons": 1}, {"uncorrected_energy_over_this_in_hse06_ev": 0.57, "unpaired_electrons": 3}], "unpaired_electrons_tried_in_either_method": [1, 3], "starts": {"HSE06": 3, "r²SCAN": 14}, "largest_force_ev_per_angstrom": 0.03, "relaxed_positions_of_atoms_that_moved_over_0.15_angstrom": {"Al7": [3.33, 5.82, 10.35], "N58": [5.02, 9.29, 0.95], "N67": [5.97, 6.23, 1.87], "N84": [6.01, 6.53, 8.73], "Co109": [5.29, 6.94, 10.8]}}]}